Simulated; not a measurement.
{"formula": "K2ReF8", "space_group": "Pnma", "property": "refractive index and optical absorption", "method": {"name": "r²SCAN by independent particles, moved to HSE06's gap, without excitons, local fields, phonons or spin–orbit coupling", "program": "dft", "known_error": "We have no test on magnets, and in our tests on 54 other crystals with direct gaps over 1.2 eV, it missed the refractive index measured below the gap by 3% on average."}, "notes": ["In a magnet one shift for all transitions is crude, and those within an ion's own shell, which colour many such crystals, are missing. If p, d or f levels of Re form a band edge, spin–orbit coupling mixes them, which can brighten a weak or forbidden transition, though not one that parity forbids, and can shrink the spread between polarisations.", "Spin–orbit coupling, which is left out, may change the gap and this spectrum.", "The onsets share the error of HSE06's gap. In our one test on a magnet of a 4d or 5d metal HSE06's gap was about 2 eV wider than the measured one, and in 44 magnetic insulators of 3d metals it missed by 0.7 eV on average.", "Coordinates of k are in the reciprocal axes of the conventional cell.", "The remaining notes are on the crystal's structure and ground state.", "The magnetic orders were compared without spin–orbit coupling, which is strong on Re, and can change which is lowest.", "r²SCAN can choose the wrong magnetic order, or give one to a crystal that really has none."], "caution": "The crystal's structure or ground state is in some doubt; see the notes after the results.", "structure": {"cell": {"a": 8.622, "b": 5.846, "c": 12.44}, "sites": [["K", "4c", 0.0519, 0.25, 0.2103], ["K", "4c", 0.17, 0.25, 0.56], ["Re", "4c", 0.2148, 0.25, 0.8778], ["F", "4c", -0.0022, 0.25, 0.839], ["F", "4c", 0.2657, 0.25, 0.0309], ["F", "8d", 0.1047, 0.549, 0.3872], ["F", "8d", 0.1303, 0.5264, 0.9352], ["F", "8d", 0.2064, 0.0484, 0.7526]], "relaxed_in": "r²SCAN", "starting_structure": "a measured one from the Crystallography Open Database"}, "values": {"refractive_index_at_long_wavelengths": 1.57, "electronic_permittivity": 2.47, "refractive_index_at_589_nm": 1.59, "refractive_index_at_589_nm_by_polarisation": {"along a": 1.58, "along b": 1.6, "along c": 1.58}, "birefringence_at_long_wavelengths": 0.022, "birefringence_at_589_nm": 0.023, "abbe_number": 55, "onset_of_direct_absorption_at_1_per_μm_eV": 5.66, "onset_above_band_gap_eV": 2.41, "onset_of_direct_absorption_at_10_per_μm_eV": 7.08, "direct_absorption_at_589_nm_per_μm": 0, "efficiency_of_an_ideal_solar_cell_0.5_μm_thick_by_direct_absorption_percent": 0.0}, "ground_state": {"method": "r²SCAN", "program": "dft", "energy_above_hull_meV_per_atom": 0, "magnetic_order": "ferromagnetic", "kind_of_order_is_decided_in_this_method": false}, "notes_on_the_results": {"notes": ["Every transition is moved up by 1.55 eV, which makes the least direct gap 4.17 eV, as in HSE06. The band gap in HSE06 is 3.25 eV, and without a phonon or the flip of a spin nothing is absorbed between the two.", "The transition across r²SCAN's least direct gap, at a point near k = (0, 0.42, 0), is forbidden or nearly so: its Kane energy 2|p|²/m is under 0.01 eV. No transition at that point up to 3.0 eV higher has a mean Kane energy of 1 eV.", "Direct absorption that is under 1 per μm, but can still matter in a thick piece, begins at the least direct gap of 4.17 eV.", "Some polarisation reaches 1 per μm at 5.63 eV, and at 5.80 eV all of them do, a spread of 0.16 eV. By axis, it is first reached at 5.78 eV along a, 5.63 eV along b and 5.80 eV along c. In between, the strongest absorption falls back to 1.1 per μm, at 5.78 eV.", "Up to 11 eV, the mean ε₂, smoothed by 0.1 eV, has peaks of 0.38 at 6.4 eV, 1.7 at 7.3 eV, 3.7 at 8.9 eV and 3.8 at 10.0 eV.", "The remaining notes are on the crystal's structure and ground state.", "The magnetic order is undecided, since the lowest states are too close to rank with confidence.", "The gap depends on the order: in r²SCAN and on the same k-points, another state, with opposed spins and no net moment, has a gap that is 0.07 eV wider.", "Without a U, the gap in r²SCAN of a compound with moments on an open d shell can be several times too narrow."]}, "run_times": {"this_property": ["HSE06 single point with band energies (44 atoms, 18 k-points, bands at 8 k-points, spin-polarised): 3.0 min on 32 vCPUs (Intel Xeon).", "r²SCAN single point with independent-particle optics (44 atoms, 96 k-points, 333 bands, k·p interpolation between the k-points, spin-polarised): 2.8 min on 16 vCPUs (AMD EPYC).", "r²SCAN single point with independent-particle optics (44 atoms, 96 k-points, 1 k-point for the optics, 89 empty bands, spin-polarised): 2.1 min on 16 vCPUs (AMD EPYC).", "Together these used 2.9 vCPU-hours."]}}